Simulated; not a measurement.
{"property": "how strain changes a hop's barrier", "host": "zircon-type HfSiO4", "formula": "HfSiO4", "defect": "an interstitial La", "symbol": "La_i", "method": "Plane-wave PAW DFT, in a supercell of 180 sites with one k-point away from Γ, Gaussian smearing of 0.01 eV and no symmetry, at 0 K and without vibrations, dispersion or spin–orbit coupling. The starts are the lowest form and the highest saddle of the lowest path for long-range travel that a search with elastic bands had found in r²SCAN, without strain and with an older build. r²SCAN relaxed the atoms to 0.005 eV/Å without strain, and to 0.01 at each strain of the series. The saddle, to twice those forces, came from a minimum-mode search that tested its curvature and order once but not its ends, and was mostly followed by relaxations across that mode and our own Newton steps along it. HSE06 and PBEsol each moved the atoms again, without strain. Each method has its own lattice and elastic constants, and its cutoff's middle is 570 eV in r²SCAN, 510 eV in HSE06 and 510 eV in PBEsol. Each relaxed cell was searched for lower electronic states. A strained one starts from the unstrained structure and magnetic order, so another form may come lower under strain. Dipoles come from the stress less the perfect supercell's, averaged over the defect's own symmetry. Charged formation energies have Kumagai and Oba's correction, with r²SCAN's static permittivity and its slope in the strain. Their dipoles take the band edge's own slope, in place of the program's estimated offset. A barrier is a plain difference of energies.", "known_error": "This kind missed its check against measurements. The main methods missed five measured migration volumes, all small, by 93% of their mean size on average. Only one was in a host with a gap, germanium, where r²SCAN has the right sign but over twice the size. No saddle's anisotropy was checked. A migration volume can depend on the supercell's size, mostly in oxides and Ge. In r²SCAN a larger supercell changed 13 of 77 migration volumes by over 10% and 0.5 Å³, with a median of 19% among those. Ten of them were among the 32 in oxides, and two among the five in Ge.", "definitions": "Strain and stress are positive in tension. The conventional cell's a lies along x and its b in the plane of x and y, and tensors are listed as xx, yy, zz, yz, xz and xy. The elastic dipole is minus the formation energy's slope in the strain, with the atoms' chemical potentials fixed. The relaxation volume is that energy's slope in the pressure, where 1 Å³ is 6.24 meV/GPa. It's the crystal's change of volume at a fixed number of sites. An atom's listed neighbours are only its nearest, and may leave out bonds that are over about a tenth longer. A charged defect's values depend on where its electrons go, and have the Fermi level tied to the valence band's top unless they name the conduction band. Where a strain splits either edge, dipoles and slopes take its mean. The barrier is the saddle's energy over the lowest form's, which needn't lie beside it, and leaves out the defect's formation. The migration dipole is the saddle's less the mean over the lowest form's orientations, and a positive migration volume means that pressure raises the barrier. Under biaxial strain the crystal is a film on the named plane with a free face, and under uniaxial stress a bar along the named direction with free sides, both by linear elasticity. Slopes are for the printed orientation under each equivalent plane or direction. The series takes at each sign the one that lowers the energy most, as if the defect could turn, and does so for the form and the saddle separately, so it gives the easiest copy of this hop, which needn't be enough for long-range travel. The barrier's slopes hold only while a strain splits the lowest form's orientations by less than kT.", "notes": ["The search for this path had a higher r²SCAN barrier in a larger supercell, so the barrier here, and any rate from it, probably depends on the cell's size.", "This charge needn't be the stable one at a given Fermi level.", "The series changes the barrier by more than the margin at which the search met another form and another path's top. No such rival was strained, so at the larger strains this needn't be the barrier to travel.", "Without strain, one such path runs only along one line, or any equivalent one, and the search found none as low that spreads further."], "host_crystal": {"space_group": "I4_1/amd", "a_b_c_Å": {"r²SCAN": [6.581, 6.581, 5.971], "HSE06": [6.591, 6.591, 5.958], "PBEsol": [6.582, 6.582, 5.965]}, "volume_per_atom_Å3": {"r²SCAN": 10.78, "HSE06": 10.78, "PBEsol": 10.77}, "bulk_modulus_GPa": {"r²SCAN": 235, "HSE06": 231, "PBEsol": 226}, "elastic_constants_in_r²SCAN_GPa": {"C11": 448, "C12": 69, "C13": 156, "C33": 501, "C44": 117, "C66": 53}, "band_gap_eV": {"r²SCAN": 5.99, "HSE06": 7.24, "PBEsol": 5.37}, "gap_under_pressure_meV_per_GPa": {"r²SCAN": 24.8, "HSE06": 24.6, "PBEsol": 22.8}}, "lowest_form": {"charge": 3, "net_spin_μB": 0, "structure_in_r²SCAN": {"point_group_within_0.1_Å": "2", "in_words": "One La lies between the sites, with 2 O at 2.11 Å, 2 O at 2.46 Å, 4 O at 2.67 to 2.75 Å and 2 Si at 3.00 Å. One Si lies between the sites, with 4 O at 1.59 to 1.68 Å. A site of Si, which in the perfect crystal has 4 neighbours at a mean 1.62 Å, is empty, with 2 O at 1.68 Å and 2 O at 2.09 to 2.10 Å from its middle. The host's other largest moves are O by 0.68 Å, O by 0.67 Å, O by 0.38 Å and O by 0.37 Å.", "nearest_atoms_Å": ["La -1.05 1.06 0.00", "Si 1.19 -1.20 0.00", "O 1.11 -0.05 -1.11", "O 0.05 -1.11 1.11", "O 2.78 -1.09 0.51", "O 1.09 -2.79 -0.51", "O -1.52 -0.36 -1.49", "O 0.36 1.53 1.50", "O -1.33 3.47 -0.40", "O -3.46 1.34 0.40", "O -0.17 2.11 -2.38", "O -2.11 0.17 2.37", "Si -3.48 0.09 1.48", "Si -0.09 3.48 -1.48"]}, "Bader_charges_and_volumes_in_r²SCAN": "La +2.03 e and 16.1 Å³; Si +3.31 e and 2.7 Å³; the perfect host's Hf +2.81 e and 9.4 Å³; the perfect host's O -1.53 e and 13.1 Å³; the perfect host's Si +3.32 e and 2.8 Å³", "elastic_dipole_eV": {"r²SCAN": [31.3, 31.3, 46.2, 5.2, 5.2, 2.1], "HSE06": [30.9, 30.9, 47.3, 5.3, 5.3, 2.1], "PBEsol": [28.4, 28.4, 42.4, 4.8, 4.8, 2.3]}, "relaxation_volume_Å3": {"r²SCAN": 23.7, "HSE06": 23.9, "PBEsol": 22.3}, "relaxation_volume_with_the_Fermi_level_at_the_conduction_band_Å3": {"r²SCAN": 35.6, "HSE06": 35.7, "PBEsol": 33.3}}, "saddle": {"charge": 3, "net_spin_μB": 0, "structure_in_r²SCAN": {"point_group_within_0.1_Å": "2", "in_words": "One La lies between the sites, with 6 O at 2.19 to 2.41 Å, 2 Si at 2.79 to 2.80 Å, 2 Hf at 2.91 Å and 2 O at 2.96 to 2.98 Å. The host's other largest moves are O by 0.51 Å, O by 0.50 Å, Hf by 0.44 Å and Hf by 0.44 Å.", "nearest_atoms_Å": ["La 0.00 0.00 0.00", "O 0.63 2.08 0.25", "O 0.62 -2.08 -0.28", "O -1.95 -0.49 1.14", "O -1.94 0.48 -1.16", "O 1.67 -0.51 1.65", "O 1.66 0.50 -1.67", "Si 1.90 -1.90 0.77", "Si 1.90 1.89 -0.80", "Hf -2.04 1.92 0.79", "Hf -2.04 -1.91 -0.81", "O -0.52 1.56 2.46", "O -0.51 -1.56 -2.49"]}, "Bader_charges_and_volumes_in_r²SCAN": "La +1.96 e and 15.4 Å³", "elastic_dipole_eV": {"r²SCAN": [53.5, 41.6, 20.0, -4.0, 0.0, 0.0], "HSE06": [53.9, 42.8, 19.8, -4.1, 0.0, 0.0], "PBEsol": [48.5, 38.8, 19.1, -4.3, 0.0, 0.0]}, "relaxation_volume_Å3": {"r²SCAN": 28.1, "HSE06": 29.2, "PBEsol": 26.9}, "relaxation_volume_with_the_Fermi_level_at_the_conduction_band_Å3": {"r²SCAN": 40.0, "HSE06": 41.1, "PBEsol": 37.9}}, "hop": {"largest_moves_between_its_ends": "La by (0.0, -0.1, 1.5) Å", "barrier_eV": {"r²SCAN": 1.71, "HSE06": 1.62, "PBEsol": 1.55}, "migration_dipole_eV": {"r²SCAN": [22.1, 10.1, -26.3, -4.0, 0.0, 0.0], "HSE06": [22.8, 11.8, -27.7, -4.1, 0.0, 0.0], "PBEsol": [20.0, 10.3, -23.5, -4.3, 0.0, 0.0]}, "migration_volume_Å3": {"r²SCAN": 4.4, "HSE06": 5.2, "PBEsol": 4.5}, "slopes_of_the_barrier": {"meV_per_%_of_biaxial_strain": {"(0 0 1)": {"r²SCAN": -486, "HSE06": -516, "PBEsol": -450}}, "meV_per_%_of_strain_under_uniaxial_stress": {"[1 0 0]": {"r²SCAN": -293, "HSE06": -303, "PBEsol": -263}, "[0 1 0]": {"r²SCAN": -168, "HSE06": -188, "PBEsol": -160}}}, "classical_rates_with_an_assumed_prefactor_of_1e13_per_s": {"at_400_°C": {"log10_of_hops_per_s": {"r²SCAN": 0.2, "HSE06": 0.8, "PBEsol": 1.4}, "factor_at_1_GPa_of_pressure": {"r²SCAN": 0.63, "HSE06": 0.57, "PBEsol": 0.62}, "range_of_the_methods_in_decades": 1.2}}}, "agreement_of_the_methods": "Each of the defect's volumes and slopes has 3 methods. Of the 8 that aren't close to zero, they agree on every sign, and their range is a median 10% of the largest size.", "series_in_r²SCAN": {"hydrostatic_pressure": {"volume_change_%": [-1.5, 0.0, 1.5], "pressure_GPa": [3.67, 0.0, -3.39], "lowest_form": {"mean_distance_from_La_to_its_2_nearest_O_Å": [2.104, 2.109, 2.114]}, "saddle": {"mean_distance_from_La_to_its_6_nearest_O_Å": [2.294, 2.301, 2.309]}, "barrier_eV": [1.807, 1.711, 1.614]}, "biaxial_strain_on_(0 0 1)": {"strain_%": [-2.0, -1.0, 0.0, 1.0, 2.0], "stress_GPa": [-9.27, -4.41, 0.0, 3.98, 7.53], "volume_change_per_unit_strain": 1.38, "lowest_form": {"mean_distance_from_La_to_its_2_nearest_O_Å": [2.109, 2.108, 2.109, 2.11, 2.112]}, "saddle": {"mean_distance_from_La_to_its_6_nearest_O_Å": [2.283, 2.292, 2.301, 2.312, 2.325]}, "barrier_eV": [2.605, 2.176, 1.711, 1.199, 0.61]}, "uniaxial_stress_along_[1 0 0]_unless_another_is_named": {"strain_%": [-1.0, 0.0, 1.0], "stress_GPa": [-4.13, 0.0, 3.83], "volume_change_per_unit_strain": 0.65, "lowest_form": {"mean_distance_from_La_to_its_2_nearest_O_Å": [2.109, 2.109, 2.109]}, "saddle": {"direction": ["[0 1 0]", null, "[1 0 0]"], "mean_distance_from_La_to_its_6_nearest_O_Å": [2.302, 2.301, 2.312]}, "barrier_eV": [1.851, 1.711, 1.383]}}, "run_times": ["r²SCAN relaxation and search for lower states of the perfect supercell, in the DFT code (180 atoms): 201 s on 16 vCPUs (AMD EPYC).", "r²SCAN relaxation and search for lower states, in the DFT code (181 atoms): 247 s on 16 vCPUs (Intel Xeon).", "r²SCAN relaxations and searches for lower states under strain of the perfect supercell, in the DFT code, 4 runs (180 atoms): 239 to 641 s each on 16 vCPUs (AMD EPYC).", "r²SCAN relaxations and searches for lower states under strain, in the DFT code (181 atoms): 3,876 s on 16 vCPUs (Intel Xeon).", "r²SCAN saddle search and search for lower states, in the DFT code (181 atoms): 707 s on 16 vCPUs (AMD EPYC).", "r²SCAN saddle searches and searches for lower states under strain, in the DFT code (181 atoms): 1,586 s on 16 vCPUs (Intel Xeon).", "HSE06 relaxation and search for lower states of the perfect supercell, in the DFT code (180 atoms): 38 s on one H200.", "HSE06 relaxation and search for lower states, in the DFT code (181 atoms): 52 s on one H100.", "HSE06 saddle search and search for lower states, in the DFT code (181 atoms): 42 s on one H100.", "PBEsol relaxation and search for lower states of the perfect supercell, in the DFT code (180 atoms): 111 s on 8 vCPUs (AMD EPYC).", "PBEsol relaxation and search for lower states, in the DFT code (181 atoms): 245 s on 8 vCPUs (Intel Xeon).", "PBEsol saddle search and search for lower states, in the DFT code (181 atoms): 268 s on 8 vCPUs (Intel Xeon)."]}